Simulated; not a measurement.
{"formula": "LaAuO", "space_group": "P4/nmm", "property": "band gap", "method": {"name": "HSE06, without phonons or spin–orbit coupling, but for the values that name the coupling", "program": "dft"}, "notes": ["The change that spin–orbit coupling makes to the gap is from HSE06 made self-consistent with it."], "structure": {"origin_choice": 2, "cell": {"a": 4.05, "c": 7.562}, "sites": [["La", "2c", 0.25, 0.25, 0.1633], ["Au", "2c", 0.25, 0.25, 0.587], ["O", "2a", 0.75, 0.25, 0]], "relaxed_in": "r²SCAN", "starting_structure": "a calculated one, made by putting other elements into a structure from the Materials Project or the Crystallography Open Database and relaxing it with the learned potential PET-OMat"}, "values": {"band_gap_eV": 0.38, "gap_type": "indirect", "valence_top_at": "Γ", "conduction_bottom_at": "M", "least_direct_gap_eV": 0.89, "least_direct_gap_at": "M", "band_gap_with_spin_orbit_eV": 0.35, "least_direct_gap_with_spin_orbit_eV": 0.84}, "ground_state": {"method": "r²SCAN", "program": "dft", "energy_above_hull_meV_per_atom": 0, "band_gap_eV": 0.49, "band_gap_with_spin_orbit_eV": 0.45, "magnetic_order": "none"}, "notes_on_the_results": {"on_the_method": {"known_error": "In our tests on 27 semiconductors to which it gave under 1 eV, HSE06 missed the measured gap by 0.2 eV on average."}}, "run_times": {"this_property": ["HSE06 single point with band energies (6 atoms, 128 k-points, bands at 3 k-points): 23 s on 16 vCPUs (AMD EPYC).", "HSE06 single point (6 atoms, 32 k-points): 8 s on 16 vCPUs (AMD EPYC).", "HSE06+SOC single point (6 atoms, 32 k-points): 31 s on 16 vCPUs (AMD EPYC).", "Together these used 17 vCPU-minutes."]}}